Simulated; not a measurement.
{"formula": "CsCl3", "space_group": "Pnma", "property": "effective masses", "method": {"name": "r²SCAN+rVV10 without spin–orbit coupling or phonons, as the bare bands' conductivity masses, averaged over each edge's carriers at 300 K", "program": "The DFT code and BoltzTraP2 26.3.1"}, "notes": ["A carrier's mass is the harmonic mean over directions.", "The distance to the next band is the least at one k-point, among the states within 0.1 eV of the edge.", "A density-of-states mass gives the effective density of states at 300 K, and can lie under the conductivity mass where a band isn't parabolic.", "Values are capped at 50 mₑ. A heavier mass is only rough, and the interpolation's noise can make it far too light.", "Coordinates of k are in the reciprocal axes of the conventional cell.", "The remaining notes are on the crystal's structure and ground state.", "DFT overbinds the Cl₃⁻ ion. In our test of the free ion, Cl⁻ and Cl₂ bind by 1.07 eV in CCSD(T), but by 1.50 in r²SCAN and 1.29 in HSE06. So a crystal that holds it can seem more stable than it is, by about that difference for each ion. In our tests on three salts of Br₃⁻ and I₃⁻, which are measured from the solid halogens, r²SCAN and HSE06 differed by under 0.1 eV, against 0.6 to 0.7 for those of F₃⁻.", "The gap of a halide in r²SCAN+rVV10 is typically 25 to 35% too narrow, by our tests."], "caution": "Some of these results are doubtful; see the notes after them.", "values": {"electron_mass_mₑ": 27, "electron_masses_by_direction_mₑ": {"along a": 18, "along c": 25, "along b": "over 50"}, "electron_density_of_states_mass_mₑ": 17, "effective_density_of_conduction_states_at_300_K_per_cm3": 1.8e+21, "conduction_bottom_at": "near k = (0, 0, 0.42)", "distance_to_the_next_conduction_band_eV": 0.0, "hole_mass_mₑ": 3.2, "hole_masses_by_direction_mₑ": {"along c": 2.1, "along a": 2.2, "along b": 25}, "hole_density_of_states_mass_mₑ": 4.9, "effective_density_of_valence_states_at_300_K_per_cm3": 2.7e+20, "valence_top_at": "Γ", "distance_to_the_next_valence_band_eV": 0.0}, "structure": {"cell": {"a": 8.947, "b": 6.252, "c": 9.337}, "sites": [["Cs", "4c", 0.1939, 0.25, 0.0502], ["Cl", "4c", 0.1122, 0.25, 0.5742], ["Cl", "4c", 0.3092, 0.25, 0.3949], ["Cl", "4c", 0.4417, 0.25, 0.7557]], "relaxed_in": "r²SCAN+rVV10", "starting_structure": "a calculated one, made by putting other elements into a structure from the Materials Project or the Crystallography Open Database and relaxing it with the learned potential PET-OMat"}, "ground_state": {"method": "r²SCAN+rVV10", "program": "dft", "energy_above_hull_meV_per_atom": 0, "magnetic_order": "none"}, "notes_on_the_results": {"notes": ["Electrons, whose edge lies at a point near k = (0, 0, 0.42): 17.9 mₑ along a, 24.9 along c and 59 along b, with a harmonic mean of 26.5. Their density-of-states mass, with all bands and valleys, is 17.0 mₑ. At the edge's own wavevector, the next band lies 0.01 eV higher. Among the states within 0.1 eV of the edge, that vertical distance falls to zero."], "on_the_method": {"known_error": "We have no test on bands as narrow as its electrons' and holes', whose masses depend strongly on the functional, and whose real carriers often hop as small polarons."}}, "run_times": {"this_property": ["r²SCAN+rVV10 single point with band energies, 5 runs (16 atoms, 24 k-points): from 8 s (bands at 30 k-points) to 35 s (bands at 320 k-points) on 16 vCPUs, summing to 1.7 min.", "r²SCAN+rVV10 single point with band energies (16 atoms, 24 k-points, bands at 1 k-point): 7 s on 4 vCPUs (AMD EPYC).", "BoltzTraP2, band interpolation and Boltzmann transport (16 atoms, 12 bands, 305 irreducible k-points): 5 s on 4 vCPUs (AMD EPYC).", "Together these used 28 vCPU-minutes."]}}